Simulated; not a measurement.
{"formula": "GaHfS", "space_group": "P4/nmm", "property": "electric field gradients and quadrupole couplings", "method": {"name": "r²SCAN", "program": "dft", "known_error": "In our tests on 74 crystals, 83 quadrupole couplings of various elements lay typically 10% from the measured ones, and within 25% four times in five, though small ones can be far off."}, "notes": ["The gradients are for atoms at rest. Vzz is the tensor's principal value of largest size. A coupling is the size of eQVzz/h, for the isotope's tabulated quadrupole moment Q (Stone, IAEA, INDC(NDS)-0833, 2021).", "Spin–orbit coupling is left out, which can move the gradients at and beside Hf. In our tests it moved some heavy elements' by next to nothing, and Bi's in Bi₂Se₃ by over half."], "caution": "Some of these results are doubtful; see the notes after them.", "values": {"sites": {"Ga": {"Vzz_1e21_V_per_m2": -10.9, "asymmetry": 0.0, "Vzz_axis": "along c", "isotope": "69Ga", "quadrupole_coupling_size_MHz": 45.1, "highest_NQR_line_MHz": 22.5}, "Hf": {"Vzz_1e21_V_per_m2": -5.26, "asymmetry": 0.0, "isotope": "177Hf", "quadrupole_coupling_size_MHz": 428, "highest_NQR_line_MHz": 91.8}, "S": {"Vzz_1e21_V_per_m2": -2.63, "asymmetry": 0.0, "isotope": "33S", "quadrupole_coupling_size_MHz": 4.42, "highest_NQR_line_MHz": 2.21}}}, "structure": {"origin_choice": 2, "cell": {"a": 3.559, "c": 8.231}, "sites": [["Ga", "2a", 0.75, 0.25, 0], ["Hf", "2c", 0.25, 0.25, 0.2827], ["S", "2c", 0.25, 0.25, 0.617]], "relaxed_in": "r²SCAN", "starting_structure": "a calculated one from the Alexandria database"}, "ground_state": {"method": "r²SCAN", "program": "dft", "energy_above_hull_meV_per_atom": 30, "magnetic_order": "none"}, "notes_on_the_results": {"notes": ["By Löwdin's projections, Ga's p orbital along the axis of Vzz holds 0.98 electrons, and the two across it 0.67 each on average. These counts move charge from anions to cations, so they compare only between sites with like neighbours, and to about 0.03 electron. In our tests such counts followed large changes of a gradient, but not always those of about 10%.", "At Hf and S, a coarser mesh of k-points may change the gradient by up to a quarter, or by 0.04 × 10²¹ V/m² where it is small."]}, "run_times": {"this_property": ["r²SCAN single point with electric field gradients (6 atoms, 3,584 k-points): 10 s on 16 vCPUs (AMD EPYC).", "r²SCAN single point with electric field gradients (6 atoms, 1,800 k-points): 24 s on 4 vCPUs (AMD EPYC).", "r²SCAN single point (6 atoms, 784 k-points): 15 s on 4 vCPUs (AMD EPYC).", "Together these used 5.3 vCPU-minutes."]}}